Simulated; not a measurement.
{"formula": "WCo3", "space_group": "P6_3/mmc", "property": "Raman spectrum", "method": {"name": "harmonic modes at Γ, from force constants by displacements in r²SCAN", "program": "The DFT code, with our own scripts for the modes and their symmetries", "known_error": "In our tests on 8 metals, half of 23 measured Raman lines were met within 2.1%, but three were 13 to 15% off."}, "notes": ["The lines' areas aren't calculated.", "The magnetic order has less symmetry than the atoms, and the modes are averaged over its domains, so any splitting that it causes is left out.", "Scattering by magnons is left out.", "The k-points can move a metal's low modes far: in our tests a denser mesh raised one by half in one metal, and made a large imaginary one real in another.", "The values leave out spin–orbit coupling.", "The remaining notes are on the crystal's structure and ground state.", "r²SCAN puts the magnetic metals Cr, Fe and Co too low in energy beside many of their compounds, so one that has been made can seem unstable, most of all where that element is among its competing phases.", "A non-collinear magnetic order, of which none was calculated, may be lower.", "r²SCAN can give a metal moments that are too large, or that the real one lacks, and can choose the wrong order."], "caution": "Some of these results are doubtful; see the notes after them.", "structure": {"cell": {"a": 5.071, "c": 4.131}, "sites": [["W", "2c", "1/3", "2/3", 0.25], ["Co", "6h", 0.8373, 0.6746, 0.25]], "relaxed_in": "r²SCAN", "starting_structure": "a measured one from the Crystallography Open Database"}, "values": {"lines_allowed_by_symmetry": 5, "strongest_line_cm-1": null, "strongest_line_percent_of_area": null, "strongest_line_efficiency_1e-9_per_cm_per_sr": null, "total_efficiency_1e-9_per_cm_per_sr": null, "lines": [{"frequency_cm-1": 102, "symmetry": "E2g", "kinetic_energy_and_motion": "W 91%"}, {"frequency_cm-1": 186, "symmetry": "E2g", "kinetic_energy_and_motion": "Co 99%"}, {"frequency_cm-1": 211, "symmetry": "E1g", "kinetic_energy_and_motion": "Co 100%"}, {"frequency_cm-1": 276, "symmetry": "E2g", "kinetic_energy_and_motion": "Co 93%"}, {"frequency_cm-1": 298, "symmetry": "A1g", "kinetic_energy_and_motion": "Co 100%"}], "optical_modes_by_where_symmetry_allows_them": {"Raman": "A1g + E1g + 3E2g", "infrared": "A2u + 2E1u", "neither Raman nor infrared": "A2g + 2B1g + B1u + B2u + E2u"}}, "ground_state": {"method": "r²SCAN", "program": "dft", "energy_above_hull_meV_per_atom": 88, "magnetic_order": "antiferromagnetic"}, "notes_on_the_results": {"notes": ["In r²SCAN the crystal has no gap, so any laser would be in resonance.", "A separate calculation of its harmonic spectrum, by frozen waves, found no imaginary mode at its own wavevectors.", "The remaining notes are on the crystal's structure and ground state.", "In its magnetic order, a distortion strains the crystal by up to 0.6% and shifts atoms by up to 0.01 Å, which is averaged out in the structure that is given."]}, "run_times": {"this_property": ["r²SCAN finite-difference Γ-point phonons with their ground state (16 atoms, 448 k-points, spin-polarised): 38 min on 16 vCPUs (AMD EPYC)."]}}